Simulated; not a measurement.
{"formula": "SrAgRhF6", "space_group": "P312", "property": "infrared spectrum", "method": {"name": "r²SCAN, from the harmonic vibrations at Γ and the Born charges", "program": "dft", "known_error": "In our tests of r²SCAN on 200 measured infrared and Raman lines of 41 crystals, half of the frequencies were within 1.6% and nine in ten within 7%, soft ones worst, but no intensity was compared with a measurement."}, "notes": ["By symmetry, the optical modes are 3A1, seen in Raman spectra alone; 5A2, seen in infrared spectra alone; and 8E, seen in both Raman and infrared spectra.", "Only a few kinds of bond are examined in naming a mode's motion, so it may also stretch others.", "The lines are at their harmonic, transverse frequencies, and a negative one is imaginary. Stability away from Γ wasn't calculated. Intensities are areas, averaged over directions and for a mole of the formula as it's written. A relative one has the largest as 100, and is null where symmetry forbids the line. Brackets give the direction of the field that is absorbed. Only the main shares of the kinetic energy are given.", "The remaining notes are on the crystal's structure and ground state.", "r²SCAN puts Cu's and Ag's filled d levels too high, so such a compound's gap is typically 1 to 2 eV too narrow, and can close."], "caution": "Some of these results are doubtful; see the notes after them.", "values": {"infrared_active_lines": 13, "strongest_line_cm-1": null, "as_calculated_for_the_unstable_structure": {"strongest_line_cm-1": 485, "its_intensity_km_per_mol": 944, "total_intensity_km_per_mol": 1900, "highest_polar_longitudinal_frequency_cm-1": 553, "lines": [{"frequency_cm-1": -43, "symmetry": "A2 (∥ c)", "relative_intensity": 2, "raman_active": false, "kinetic_energy": "F 46%, Ag 38%"}, {"frequency_cm-1": 83, "symmetry": "E (⊥ c)", "relative_intensity": 3, "raman_active": true, "kinetic_energy": "F 66%, Ag 29%"}, {"frequency_cm-1": 99, "symmetry": "A2 (∥ c)", "relative_intensity": 2, "raman_active": false, "kinetic_energy": "Sr 47%, Ag 33%, F 19%"}, {"frequency_cm-1": 122, "symmetry": "E (⊥ c)", "relative_intensity": 2, "raman_active": true, "kinetic_energy": "Sr 43%, F 29%, Ag 28%"}, {"frequency_cm-1": 172, "symmetry": "E (⊥ c)", "relative_intensity": 26, "raman_active": true, "kinetic_energy": "F 43%, Sr 32%, Rh 18%"}, {"frequency_cm-1": 205, "symmetry": "A2 (∥ c)", "relative_intensity": 11, "raman_active": false, "kinetic_energy": "F 53%, Sr 28%, Rh 18%"}, {"frequency_cm-1": 213, "symmetry": "E (⊥ c)", "relative_intensity": 0, "raman_active": true, "kinetic_energy": "F 84%", "motion": "bends RhF₆ groups"}, {"frequency_cm-1": 221, "symmetry": "A1", "relative_intensity": null, "raman_active": true, "kinetic_energy": "F 100%", "motion": "bends RhF₆ groups"}, {"frequency_cm-1": 245, "symmetry": "E (⊥ c)", "relative_intensity": 0, "raman_active": true, "kinetic_energy": "F 97%", "motion": "bends RhF₆ groups"}, {"frequency_cm-1": 255, "symmetry": "A2 (∥ c)", "relative_intensity": 2, "raman_active": false, "kinetic_energy": "F 88%", "motion": "bends RhF₆ groups"}, {"frequency_cm-1": 288, "symmetry": "E (⊥ c)", "relative_intensity": 11, "raman_active": true, "kinetic_energy": "F 88%", "motion": "bends RhF₆ groups"}, {"frequency_cm-1": 316, "symmetry": "A1", "relative_intensity": null, "raman_active": true, "kinetic_energy": "F 100%", "motion": "bends RhF₆ groups"}, {"frequency_cm-1": 482, "symmetry": "E (⊥ c)", "relative_intensity": 0, "raman_active": true, "kinetic_energy": "F 99%", "motion": "stretches Rh–F antisymmetrically"}, {"frequency_cm-1": 483, "symmetry": "A2 (∥ c)", "relative_intensity": 42, "raman_active": false, "kinetic_energy": "F 67%, Rh 33%", "motion": "stretches Rh–F antisymmetrically"}, {"frequency_cm-1": 485, "symmetry": "E (⊥ c)", "relative_intensity": 100, "raman_active": true, "kinetic_energy": "F 67%, Rh 33%", "motion": "stretches Rh–F antisymmetrically"}, {"frequency_cm-1": 528, "symmetry": "A1", "relative_intensity": null, "raman_active": true, "kinetic_energy": "F 100%", "motion": "stretches Rh–F symmetrically"}]}}, "structure": {"cell": {"a": 5.774, "c": 4.96}, "sites": [["Ag", "1a", 0, 0, 0], ["Sr", "1d", "1/3", "2/3", 0.5], ["Rh", "1e", "2/3", "1/3", 0], ["F", "6l", 0.3882, 0.0447, 0.7728]], "relaxed_in": "r²SCAN", "starting_structure": "a calculated one from the Alexandria database"}, "ground_state": {"method": "r²SCAN", "program": "dft", "energy_above_hull_meV_per_atom": 49, "magnetic_order": "none"}, "notes_on_the_results": {"notes": ["No line or strength counts as a value, since the structure is unstable.", "The Born charges, as means over directions and each element's atoms, are 1.32 for Ag, 2.67 for Sr, 2.58 for Rh and −1.10 for F. A line's dipole needn't follow from the mean Born charges, since their principal values run from 0.82 to 1.56 for Ag and from −1.88 to −0.49 for F.", "An imaginary frequency means that in r²SCAN the crystal would distort along that vibration. Moving the atoms along the vibration at 43i cm⁻¹ would lower the space group to P3."]}, "run_times": {"this_property": ["r²SCAN DFPT Γ-point phonons, permittivity and Born charges with their ground state (9 atoms, 150 k-points, further k-points of its own for the field's response): 29 s on 16 vCPUs (AMD EPYC)."]}}